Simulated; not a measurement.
{"formula": "RbNpWO6", "space_group": "Imma", "property": "relaxed structure and formation energy", "method": {"name": "r²SCAN", "program": "dft", "known_error": "On compounds of Pa to Cm in our tests, with or without rVV10, it missed over 50 measured formation enthalpies by 0.07 to 0.08 eV per atom and 147 volumes by 2.2% on average."}, "notes": ["A learned potential took the relaxation's first steps, and DFT finished it. No distortion of lower symmetry was looked for, except any that an order of spins or orbitals brings, so the crystal may be unstable against one.", "The values with spin–orbit coupling rest on a further run, with no atom moved and the spins started along c. All the others leave it out. With Pa to Cm we haven't tested the coupling's effect on the formation energy against measurement, and it can differ much between functionals and between programs.", "The hull is built from a list of measured and predicted phases of these elements, in the same method. Most of those were relaxed by a learned potential and then loosely by DFT, which in a few left the potential's cell as it was.", "In our tests the cohesive energies of 22 transition metals missed by 0.4 eV per atom on average, and a compound carries its elements' errors in proportion.", "In our tests the cohesive energies of Th to Cm missed by up to 1 eV per atom.", "A label such as O1 counts that element's sites, in the structure's order.", "The formation energy is relative to bcc Rb, α-Np, bcc W and O₂ molecules.", "Our list of phases has no other structure of this formula, so none was compared.", "A partly filled 5f shell has several states in r²SCAN, and a calculation can end in one that is up to 0.1 eV per atom above the lowest, with another gap and another ranking of the magnetic orders.", "The moments on neptunium are the spins alone, without the orbital moment, which opposes the spin and is usually as large or larger. The real moments on neptunium, and their order, may be quite different, or they may vanish.", "Neptunium has no stable isotope, so this crystal is radioactive.", "Its two gaps alone don't show whether spin–orbit coupling has inverted the bands.", "With spin–orbit coupling a gap in r²SCAN is usually too narrow, unless the bands are inverted, so it needn't be nearer the real one than the gap without.", "r²SCAN can choose the wrong magnetic order, or give one to a crystal that really has none."], "caution": "Some of these results are doubtful; see the notes after them.", "structure": {"cell": {"a": 7.405, "b": 7.789, "c": 10.754}, "sites": [["Rb", "4e", 0, 0.25, 0.6017], ["Np", "4a", 0, 0, 0], ["W", "4c", 0.25, 0.25, 0.25], ["O", "4e", 0, 0.25, 0.2959], ["O", "4e", 0, 0.25, 0.9271], ["O", "16j", 0.2055, 0.0764, 0.1289]], "relaxed_in": "r²SCAN", "before_relaxation": {"source": "a calculated one from the Alexandria database", "space_group": "Imma", "cell": {"a": 7.508, "b": 7.797, "c": 10.879}, "sites": [["Rb", "4e", 0, 0.25, 0.6209], ["Np", "4a", 0, 0, 0], ["W", "4c", 0.25, 0.25, 0.25], ["O", "4e", 0, 0.25, 0.2993], ["O", "4e", 0, 0.25, 0.9262], ["O", "16j", 0.2021, 0.0725, 0.1286]]}}, "values": {"formation_energy_eV_per_atom": -2.68, "energy_above_hull_meV_per_atom": 69, "cohesive_energy_eV_per_atom": 6.03, "band_gap_eV": 0.3, "gap_is_direct": false, "least_direct_gap_eV": 0.46, "density_g_per_cm3": 6.45, "volume_Å3_per_atom": 17.23, "magnetic_order": "ferromagnetic", "kind_of_order_is_decided_in_this_method": false, "net_moment_μB_per_formula_unit": 2.0, "formation_energy_with_spin_orbit_eV_per_atom": -2.695, "band_gap_with_spin_orbit_eV": 0.13, "dimensions_of_bonding": 3, "is_polar": false, "nearest_neighbours_Å": {"W–O": 1.91, "Np–O": 2.1, "Rb–O": 3.29}, "neighbours": {"Rb": "12 O at 3.29 to 3.72 Å [6 more O at 4.05 to 4.14 Å]", "Np": "6 O (2 at 2.10 and 4 at 2.14 Å) [NpO₆ octahedron]", "W": "6 O (4 at 1.91 and 2 at 1.92 Å) [WO₆ octahedron]", "O1": "2 W at 1.92 Å (150° apart) and 1 Rb at 3.29 Å", "O2": "2 Np at 2.10 Å (136° apart) and 3 Rb (1 at 3.50 and 2 at 3.72 Å)", "O3": "1 W at 1.91 Å, 1 Np at 2.14 Å and 2 Rb at 3.36 and 3.57 Å"}, "shortest_distances_of_other_pairs_Å": {"W–W": 3.7, "Np–W": 3.8, "Np–Np": 3.89}, "lowest_mixture_of_other_formulas": [{"formula": "Rb2W2O7", "space_group": "P2_1/c", "share_of_atoms": 0.611, "formation_energy_eV_per_atom": -2.39, "structure_is_from": "the Materials Project"}, {"formula": "Np2O5", "space_group": "C2/c", "share_of_atoms": 0.389, "formation_energy_eV_per_atom": -3.315, "structure_is_from": "the Materials Project"}], "energy_above_that_mixture_meV_per_atom": 69}, "notes_on_the_results": {"notes": ["Through its 6 O, Np shares corners with 2 Np (Np–O–Np 136°) and 4 W. Through its 6 O, W shares corners with 4 Np and 2 W (W–O–W 150°). That count leaves out Rb.", "The magnetic order is undecided, since the lowest states are too close to rank with confidence.", "The gap depends on the order: in r²SCAN and on the same k-points, another state, with opposed spins and no net moment, has a gap that is 0.32 eV wider.", "The band gap is indirect, from Γ to the zone-boundary point k = (0, 0, 1). Both edges of the gap belong to the majority spin. The least direct gap within one spin lies at the zone-boundary point k = (0, 0.5, 0.5). r²SCAN puts the filled 5f levels of neptunium too high and the empty ones too low, so the real gap may be much wider than r²SCAN's, as it was by 1.5 to 2 eV in our tests of three dioxides. Here k is in the reciprocal axes of the conventional cell."]}, "run_times": {"relaxation_and_ground_state": ["The learned potential PET-OMat, first guess at the structure, which DFT may not use (18 atoms): 7 s on 4 vCPUs (Intel Xeon).", "r²SCAN single point, 4 runs (18 atoms): from 24 s (72 k-points, light settings) to 75 s (4×4×4 k-mesh, spin-polarised, light settings) on 4 vCPUs (Intel Xeon), summing to 3.8 min.", "r²SCAN single point, 21 runs (spin-polarised): from 31 s (36 atoms, 36 k-points, light settings) to 6.9 min (72 atoms, 16 k-points, light settings) on 16 vCPUs (Intel Xeon), summing to 34 min.", "r²SCAN relaxation (18 atoms, 72 k-points, spin-polarised, 9 steps): 2.3 min on 16 vCPUs (Intel Xeon).", "r²SCAN single point with band energies, 3 runs (18 atoms, spin-polarised): from 27 s (48 k-points, bands at 12 k-points) to 1.8 min (128 k-points, bands at 72 k-points) on 16 vCPUs (Intel Xeon), summing to 3.6 min.", "r²SCAN+SOC single point with band energies, 2 runs (18 atoms, 48 k-points): 3.5 min (bands at 12 k-points) and 10 min (with a search for the band edges over many further k-points) on 16 vCPUs (Intel Xeon).", "Together these used 15 vCPU-hours."]}}